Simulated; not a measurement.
{"formula": "Li2ZnBr4", "space_group": "Pnma", "property": "phonon spectrum", "method": {"name": "harmonic phonons by finite displacements in r²SCAN", "program": "The DFT code for the forces and phonopy 4.13 for the interpolation, with our own scripts for the force constants and sums", "known_error": "In our tests of r²SCAN on insulators without moments, the highest optical frequency at Γ, without any longitudinal shift, was typically 1.3% from the measured one (91 crystals) and the entropy at 298 K 1.2% (62), with nine in ten within about 6 and 4%, but one soft polar mode was 30% too low."}, "notes": ["The force constants are from frozen waves at 8 distinct wavevectors, on a superlattice that is at least 12 Å across.", "The LO–TO splitting is from Born charges and ε∞ found by perturbation theory with r²SCAN.", "The optical frequencies at Γ are without the shift of the longitudinal modes.", "The sums over the modes are given whether or not the crystal survives to each temperature, and leave out anharmonicity and thermal expansion.", "An instability between the calculated wavevectors could be missed, as could a weak one to a uniform strain.", "The Debye temperature is that of a Debye spectrum with the same mean frequency, and can lie far from the usual one, which rests on the sound waves.", "The dispersion's lines are in the reciprocal axes of the conventional cell, and run from Γ up to the wave that doubles the primitive cell. A point with * is interpolated, which is least sure for the lowest branches, and can make a real mode imaginary. At ζ = 0 the longitudinal modes have their shift for that direction.", "Wavevectors q are in the reciprocal axes of the conventional cell.", "The remaining notes are on the crystal's structure and ground state.", "The gap of a halide in r²SCAN is typically 25 to 35% too narrow, by our tests."], "structure": {"cell": {"a": 13.609, "b": 7.878, "c": 6.465}, "sites": [["Li", "4a", 0, 0, 0], ["Li", "4c", 0.2335, 0.25, 0.5017], ["Zn", "4c", 0.4127, 0.25, 0.0909], ["Br", "4c", 0.0749, 0.25, 0.2505], ["Br", "4c", 0.4109, 0.25, 0.7228], ["Br", "8d", 0.1662, 0.5076, 0.7515]], "relaxed_in": "r²SCAN", "starting_structure": "a measured one from the Crystallography Open Database"}, "values": {"has_imaginary_modes": false, "highest_frequency_cm-1": 310, "optical_frequencies_at_gamma_cm-1": [28, 33, 43, 44, 46, 49, 52, 55, 56, 56, 57, 59, 60, 67, 68, 69, 71, 73, 73, 74, 74, 75, 78, 79, 80, 82, 83, 85, 87, 88, 90, 91, 93, 96, 99, 102, 102, 104, 109, 116, 118, 129, 129, 137, 153, 158, 158, 159, 165, 165, 168, 169, 172, 173, 174, 175, 176, 180, 180, 187, 188, 192, 198, 200, 200, 205, 213, 213, 216, 230, 232, 233, 239, 242, 264, 265, 273, 276, 278, 288, 303], "highest_longitudinal_frequency_at_gamma_cm-1": 310, "frequencies_at_zone_boundary_cm-1": {"q = (1/2, 0, 0)": [19, 19, 19, 19, 34, 34, 45, 45, 53, 53, 54, 54, 56, 56, 60, 60, 69, 69, 71, 71, 71, 71, 71, 71, 76, 76, 80, 80, 82, 82, 85, 85, 91, 91, 92, 92, 99, 99, 103, 103, 106, 106, 117, 117, 129, 129, 145, 145, 158, 158, 165, 165, 168, 168, 170, 170, 173, 173, 175, 175, 179, 179, 192, 192, 199, 199, 200, 200, 215, 215, 217, 217, 233, 233, 254, 254, 262, 262, 274, 274, 276, 276, 299, 299], "q = (0, 1/2, 0)": [34, 34, 34, 34, 41, 41, 43, 43, 51, 51, 54, 54, 57, 57, 59, 59, 66, 66, 74, 74, 79, 79, 79, 79, 80, 80, 81, 81, 84, 84, 84, 84, 89, 89, 90, 90, 94, 94, 101, 101, 109, 109, 110, 110, 139, 139, 153, 153, 161, 161, 167, 167, 170, 170, 171, 171, 174, 174, 177, 177, 183, 183, 193, 193, 197, 197, 201, 201, 211, 211, 219, 219, 234, 234, 236, 236, 250, 250, 255, 255, 290, 290, 291, 291], "q = (1/2, 1/2, 0)": [35, 35, 35, 35, 38, 38, 38, 38, 54, 54, 54, 54, 57, 57, 57, 57, 71, 71, 71, 71, 78, 78, 78, 78, 82, 82, 82, 82, 85, 85, 85, 85, 89, 89, 89, 89, 98, 98, 98, 98, 110, 110, 110, 110, 144, 144, 144, 144, 165, 165, 165, 165, 170, 170, 170, 170, 175, 175, 175, 175, 187, 187, 187, 187, 201, 201, 201, 201, 215, 215, 215, 215, 241, 241, 241, 241, 245, 245, 245, 245, 293, 293, 293, 293], "q = (0, 0, 1/2)": [36, 36, 37, 37, 44, 44, 48, 48, 50, 50, 55, 55, 56, 56, 61, 61, 65, 65, 68, 68, 70, 70, 74, 74, 80, 80, 80, 80, 82, 82, 85, 85, 92, 92, 95, 95, 98, 98, 98, 98, 104, 104, 105, 105, 134, 134, 152, 152, 159, 159, 164, 164, 170, 170, 172, 172, 175, 175, 178, 178, 181, 181, 193, 193, 199, 199, 208, 208, 210, 210, 211, 211, 217, 217, 245, 245, 247, 247, 264, 264, 289, 289, 297, 297], "q = (1/2, 0, 1/2)": [39, 39, 41, 41, 45, 45, 47, 47, 49, 49, 52, 52, 55, 55, 61, 61, 65, 65, 68, 68, 71, 71, 75, 75, 80, 80, 81, 81, 81, 81, 82, 82, 93, 93, 93, 93, 98, 98, 100, 100, 103, 103, 105, 105, 134, 134, 153, 153, 158, 158, 164, 164, 171, 171, 172, 172, 175, 175, 178, 178, 181, 181, 188, 188, 202, 202, 209, 209, 209, 209, 213, 213, 220, 220, 244, 244, 247, 247, 265, 265, 285, 285, 296, 296], "q = (0, 1/2, 1/2)": [44, 44, 49, 49, 49, 49, 53, 53, 55, 55, 56, 56, 58, 58, 60, 60, 64, 64, 64, 64, 68, 68, 72, 72, 81, 81, 85, 85, 87, 87, 91, 91, 91, 91, 92, 92, 97, 97, 98, 98, 102, 102, 103, 103, 134, 134, 140, 140, 156, 156, 160, 160, 172, 172, 172, 172, 175, 175, 178, 178, 183, 183, 190, 190, 195, 195, 208, 208, 214, 214, 215, 215, 228, 228, 241, 241, 247, 247, 263, 263, 275, 275, 281, 281], "q = (1/2, 1/2, 1/2)": [46, 46, 46, 46, 50, 50, 50, 50, 55, 55, 55, 55, 61, 61, 61, 61, 62, 62, 62, 62, 71, 71, 71, 71, 83, 83, 83, 83, 90, 90, 90, 90, 92, 92, 92, 92, 97, 97, 97, 97, 102, 102, 102, 102, 138, 138, 138, 138, 158, 158, 158, 158, 172, 172, 172, 172, 176, 176, 176, 176, 188, 188, 188, 188, 197, 197, 197, 197, 216, 216, 216, 216, 236, 236, 236, 236, 254, 254, 254, 254, 279, 279, 279, 279]}, "dispersion_cm-1": {"(ζ, 0, 0)": {"ζ = 0": [0, 0, 0, 28, 33, 43, 44, 46, 49, 52, 55, 56, 56, 57, 59, 59, 67, 68, 69, 71, 73, 73, 74, 74, 75, 78, 80, 80, 82, 83, 85, 87, 88, 90, 91, 93, 98, 99, 102, 102, 104, 109, 116, 118, 129, 129, 137, 153, 158, 159, 164, 165, 165, 168, 169, 172, 173, 174, 175, 176, 180, 181, 188, 192, 198, 200, 200, 205, 213, 213, 216, 230, 232, 233, 239, 242, 264, 265, 272, 273, 276, 282, 298, 303], "ζ = 1/4*": [9, 10, 18, 25, 28, 44, 45, 46, 48, 53, 54, 54, 56, 58, 59, 60, 67, 69, 70, 70, 72, 72, 74, 74, 75, 76, 79, 80, 81, 84, 84, 86, 89, 91, 93, 95, 95, 101, 102, 103, 104, 108, 116, 118, 129, 129, 139, 150, 158, 159, 165, 165, 166, 168, 169, 171, 173, 174, 175, 175, 180, 180, 189, 193, 198, 199, 200, 203, 214, 214, 215, 222, 233, 235, 242, 251, 262, 264, 273, 273, 276, 279, 298, 302], "ζ = 1/2": [19, 19, 19, 19, 34, 34, 45, 45, 53, 53, 54, 54, 56, 56, 60, 60, 69, 69, 71, 71, 71, 71, 71, 71, 76, 76, 80, 80, 82, 82, 85, 85, 91, 91, 92, 92, 99, 99, 103, 103, 106, 106, 117, 117, 129, 129, 145, 145, 158, 158, 165, 165, 168, 168, 170, 170, 173, 173, 175, 175, 179, 179, 192, 192, 199, 199, 200, 200, 215, 215, 217, 217, 233, 233, 254, 254, 262, 262, 274, 274, 276, 276, 299, 299]}, "(0, ζ, 0)": {"ζ = 0": [0, 0, 0, 28, 33, 43, 44, 46, 49, 52, 55, 56, 56, 57, 59, 59, 67, 68, 69, 71, 73, 73, 74, 74, 76, 78, 79, 80, 82, 84, 85, 87, 90, 90, 91, 93, 96, 99, 102, 102, 104, 109, 116, 118, 129, 137, 149, 157, 158, 158, 159, 165, 165, 168, 169, 172, 173, 175, 175, 176, 180, 181, 187, 188, 192, 198, 200, 205, 213, 213, 216, 222, 230, 233, 239, 242, 264, 265, 273, 276, 278, 288, 295, 303], "ζ = 1/4*": [16, 17, 30, 34, 36, 44, 45, 48, 49, 51, 51, 53, 56, 57, 60, 61, 66, 70, 71, 72, 73, 73, 76, 76, 78, 79, 81, 82, 83, 84, 85, 85, 90, 90, 91, 93, 94, 99, 102, 103, 105, 106, 113, 116, 134, 138, 150, 157, 158, 163, 164, 165, 167, 168, 169, 172, 173, 175, 177, 178, 179, 183, 186, 189, 192, 196, 204, 206, 209, 212, 221, 225, 226, 236, 236, 242, 254, 259, 265, 271, 280, 286, 294, 299], "ζ = 1/2": [34, 34, 34, 34, 41, 41, 43, 43, 51, 51, 54, 54, 57, 57, 59, 59, 66, 66, 74, 74, 79, 79, 79, 79, 80, 80, 81, 81, 84, 84, 84, 84, 89, 89, 90, 90, 94, 94, 101, 101, 109, 109, 110, 110, 139, 139, 153, 153, 161, 161, 167, 167, 170, 170, 171, 171, 174, 174, 177, 177, 183, 183, 193, 193, 197, 197, 201, 201, 211, 211, 219, 219, 234, 234, 236, 236, 250, 250, 255, 255, 290, 290, 291, 291]}, "(0, 0, ζ)": {"ζ = 0": [0, 0, 0, 28, 33, 43, 44, 46, 49, 52, 55, 56, 56, 57, 59, 59, 67, 68, 69, 71, 73, 73, 74, 74, 75, 78, 79, 80, 82, 83, 85, 87, 88, 91, 91, 93, 96, 99, 102, 102, 105, 109, 116, 118, 129, 129, 137, 153, 158, 158, 165, 165, 167, 168, 169, 172, 173, 174, 175, 176, 180, 181, 187, 188, 194, 198, 200, 205, 213, 213, 216, 230, 232, 233, 239, 242, 264, 265, 271, 276, 278, 288, 291, 310], "ζ = 1/4*": [20, 20, 34, 44, 44, 45, 45, 46, 49, 53, 53, 56, 58, 58, 59, 60, 60, 64, 65, 68, 70, 70, 72, 75, 77, 78, 80, 80, 82, 84, 84, 85, 92, 94, 94, 95, 97, 98, 99, 101, 103, 105, 109, 113, 130, 136, 139, 158, 158, 161, 162, 164, 168, 170, 170, 172, 173, 175, 175, 177, 180, 184, 186, 190, 195, 200, 204, 207, 209, 213, 216, 223, 225, 230, 235, 245, 251, 260, 267, 269, 281, 293, 296, 302], "ζ = 1/2": [36, 36, 37, 37, 44, 44, 48, 48, 50, 50, 55, 55, 56, 56, 61, 61, 65, 65, 68, 68, 70, 70, 74, 74, 80, 80, 80, 80, 82, 82, 85, 85, 92, 92, 95, 95, 98, 98, 98, 98, 104, 104, 105, 105, 134, 134, 152, 152, 159, 159, 164, 164, 170, 170, 172, 172, 175, 175, 178, 178, 181, 181, 193, 193, 199, 199, 208, 208, 210, 210, 211, 211, 217, 217, 245, 245, 247, 247, 264, 264, 289, 289, 297, 297]}}, "density_of_states": {"bin_width_cm-1": 20, "percent_of_modes": [0, 3, 14, 13, 16, 6, 2, 4, 13, 6, 7, 4, 4, 3, 4, 0]}, "mean_frequency_cm-1": 135, "mean_frequency_by_element_cm-1": {"Li": 198, "Zn": 148, "Br": 99}, "debye_temperature_of_the_mean_frequency_K": 258, "widest_gap_cm-1": 11, "branch_groups": [{"branches": 44, "range_cm-1": [0, 118], "kinetic_energy_percent": {"Br": 85, "Zn": 13}}, {"branches": 40, "range_cm-1": [129, 310], "kinetic_energy_percent": {"Li": 57, "Br": 27, "Zn": 16}}], "zero_point_energy_meV_per_atom": 25.0, "vibrational_free_energy_meV_per_atom": {"50 K": 24, "100 K": 18, "200 K": -8, "298 K": -45, "600 K": -201, "1000 K": -468}, "vibrational_entropy_J_per_K_mol_atoms": {"50 K": 6.9, "100 K": 16.9, "200 K": 31.2, "298 K": 40.5, "600 K": 57.6, "1000 K": 70.2}, "isochoric_heat_capacity_J_per_K_mol_atoms": {"50 K": 10.7, "100 K": 18.1, "200 K": 22.7, "298 K": 23.9, "600 K": 24.7, "1000 K": 24.8}, "isochoric_specific_heat_at_298_K_J_per_g_K": 0.419, "mean_on_site_force_constant_N_per_m": {"Li": 17, "Zn": 110, "Br": 61}, "rms_displacement_along_one_axis_at_298_K_Å": {"Li": 0.21, "Zn": 0.145, "Br": 0.146}, "rms_displacement_along_one_axis_at_0_K_Å": {"Li": 0.117, "Zn": 0.053, "Br": 0.053}, "rms_displacement_by_axis_at_298_K_Å": {"Li": {"a": 0.21, "b": 0.216, "c": 0.203}, "Zn": {"a": 0.154, "b": 0.155, "c": 0.123}, "Br": {"a": 0.15, "b": 0.151, "c": 0.136}}}, "ground_state": {"method": "r²SCAN", "program": "dft", "energy_above_hull_meV_per_atom": 3, "magnetic_order": "none"}, "notes_on_the_results": {"notes": ["The zone's boundary is listed only where a wave doubles the cell. The softest mode there has 79% of its kinetic energy on Br and 18% on Zn, and moves the atoms mostly along b."]}, "run_times": {"this_property": ["r²SCAN single point (28 atoms, 32 k-points): 44 s on 4 vCPUs (AMD EPYC).", "r²SCAN single point, 114 runs: from 11 s (28 atoms, 32 k-points) to 32 s (56 atoms, 16 k-points) on 16 vCPUs, summing to 41 min.", "r²SCAN DFPT permittivity and Born charges with their ground state (28 atoms, 18 k-points, further k-points of its own for the field's response): 22 s on 16 vCPUs (AMD EPYC).", "phonopy, phonon spectrum and thermal properties from given force constants (28 atoms): 4 s on 4 vCPUs (AMD EPYC).", "phonopy, phonon density of states from given force constants (28 atoms): 2 s on 4 vCPUs (AMD EPYC).", "phonopy, phonon dispersion from given force constants (28 atoms): 2 s on 4 vCPUs (AMD EPYC).", "Together these used 11 vCPU-hours."]}}